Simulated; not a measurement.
{"formula": "MgBeSn2P4", "space_group": "I-4", "property": "point defect", "of": {"defect": "Al on Sn's site", "site": ["Sn", "2b", 0, 0, 0.5]}, "method": {"name": "HSE06 supercell at one k-point, with the atoms held where r²SCAN left them after a search in PBEsol, and corrected for its size", "program": "VASP 6.6.1, with our DFT code for the band gap and the permittivities, and pydefect 0.10.1 for the correction", "known_error": "Only two deep acceptors' levels were checked, which were 0.06 and 0.13 eV deeper than measured; it binds localised holes less deeply than our study in r²SCAN, by up to 2 eV in the widest gaps."}, "notes": ["Charges from +1 to −1 were calculated, in a supercell of 48 atoms whose images lie 10.5 Å apart. There, at one mean-value k-point, away from Γ, VASP relaxed nine defect structures with PBEsol, and then, with r²SCAN, the best at each charge that the defect held. A relaxation stops, often at its first step in the second functional, once it is predicted to gain under 4 meV more in the first or 8 meV in the second, and that gain is counted. One that runs out of steps may have up to 50 meV left. The size correction (after Kumagai and Oba) uses a static permittivity of 11.4 to 11.7 by axis. Of two sites it is on the one that is lowest at a charge of −1, by 0.01 eV in PBEsol. Its other charges were started only there, and on another site its levels may differ.", "Only the nearest neighbours are listed, so longer bonds may be left out.", "The remaining notes are on the crystal's structure and ground state.", "The gap in r²SCAN is typically 20 to 30% too narrow, by our tests."], "caution": "Some of these results are doubtful; see the notes after them.", "structure": {"cell": {"a": 5.613, "c": 11.34}, "sites": [["Mg", "2a", 0, 0, 0], ["Be", "2c", 0, 0.5, 0.25], ["Sn", "2b", 0, 0, 0.5], ["Sn", "2d", 0, 0.5, 0.75], ["P", "8g", 0.2251, 0.2739, 0.1346]], "relaxed_in": "r²SCAN", "starting_structure": "a calculated one from the Open Quantum Materials Database"}, "values": {"host_band_gap_eV": 1.88, "stable_charges": [0, -1], "further_charges_may_be_stable": true, "transition_levels": [{"charges": "0/-1", "above_valence_band_eV": null, "below_conduction_band_eV": null}]}, "ground_state": {"method": "r²SCAN", "program": "our DFT code", "energy_above_hull_meV_per_atom": 30, "magnetic_order": "none"}, "notes_on_the_results": {"notes": ["VASP then ran HSE06 on two of the defect's structures and on the perfect cell, with the atoms held. Those are the states that were stable in r²SCAN or might become so, and the hybrid hasn't tested any other charge. The valence-band top is the perfect cell's highest level, moved by r²SCAN's step from its k-point to the true top, and the gap of 1.9 eV is HSE06's by our DFT code. These values leave out spin–orbit coupling, which narrows the ground state's gap by 0.02 eV.", "A carrier is widely spread in the hybrid. In so small a cell its exchange with itself and the size correction then make its level too deep, so that isn't settled. In our tests such acceptors came out 0.15 to 0.35 eV deeper than measured.", "As the Fermi level rises through the gap, the defect's charge goes from 0 to −1. (0/−1) isn't settled, and came out 0.07 eV above the valence-band top and 1.80 eV below the conduction-band bottom. No positive state was found to be stable in the gap (but no starting structure put a second hole into the first one's distortion).", "Counting from the valence-band top, the study from r²SCAN's energies, in the same gap, has (0/−1) at 0.10 eV. That study's energy at a charge of 0 isn't plain r²SCAN's, whose self-interaction tends to spread a carrier. The trapped hole's energy is taken from its orbital, as calculated in the same structure without that carrier.", "At a charge of −1, it has 4 P at 2.37 Å, where Sn had 4 P at 2.51 Å. At a charge of 0, with one unpaired electron and 60% of the atoms' spin on two P, it has 4 P at 2.34 to 2.42 Å, where Sn had 4 P at 2.51 Å.", "At a charge of 0 a carrier has a wide orbital, which in so small a cell gains up to 0.12 eV too much by exchange with itself, so it may be bound that much less."]}, "run_times": {"this_property": ["Our DFT code, r²SCAN single point (8 atoms, 4×4×4 k-mesh): 4 s on 4 vCPUs (AMD EPYC).", "Our DFT code, HSE06 single point with band energies (8 atoms, 75 k-points, bands at 3 k-points): 85 s on 16 vCPUs (Intel Xeon).", "Our DFT code, r²SCAN single point with band energies (8 atoms, 5×5×5 k-mesh, bands at 4 k-points): 6 s on 4 vCPUs (Intel Xeon 6975P-C).", "Our DFT code, r²SCAN DFPT Γ-point phonons, permittivity and Born charges with their ground state (8 atoms, 75 k-points, further k-points of its own for the field's response): 62 s on 4 vCPUs (Intel Xeon Platinum 8488C).", "pydefect, finite-size charge corrections, 12 runs: 2 to 4 s each on 4 vCPUs, summing to 34 s.", "Its runs, timed or not, include those on the perfect crystal, and the semilocal search for the defect's structures."]}}